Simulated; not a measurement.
{"formula": "TeO2", "space_group": "P4_12_12", "property": "a dopant's or impurity's charge states, levels and formation energy", "of": {"defect": "Cd on Te's site"}, "series": ["Guests on Te's site in TeO2 (P4_12_12)", "Cd on Te's site in different crystals"], "results": {"r²SCAN": {"method": {"name": "r²SCAN supercell at one k-point, searched from several starting structures in PBEsol, corrected for its size, and set against HSE06's band edges, with the energies of the states that are stable or nearly so from a larger supercell of 96 atoms", "program": "VASP 6.6.1 for the supercells and the alignment of the band edges, and our DFT code for the host's permittivities, gap in HSE06 and competing phases, with our own scripts for the search, the relaxations and the size correction", "known_error": "As it's run here, against 16 measured levels of s and p elements on a site (12 in Si or Ge), this method was 0.09 eV off on average, or 7% of the gap (34% at worst), where guessing mid-gap is 31% off. That passed our mark. It gave no value for 2 more. The tests of the method as it's run here weren't blind: the calculation, and our rules for which values count, were refined after results on those cases had been seen, though nothing was fitted to them. Formation energies were checked only for 8 interstitial 3d metals in Si, and were 0.43 eV (16%) from measured ones on average, and mostly too low.", "formation_energies": "They are VASP's, all lowered by 0.11 eV, which is our DFT code's difference from it on single points at a charge of −2, each with its own elements. That is because VASP's PAW files here are lighter."}, "values": {"host_band_gap_in_HSE06_eV": 4.17, "stable_charges": null, "transition_levels": [{"charges": "-1/-2", "above_valence_band_eV": null, "below_conduction_band_eV": null}], "formation_energy_with_fermi_level_at_valence_band_top_eV": {"-1": null, "-2": 5.32}, "formation_energy_with_fermi_level_in_mid_gap_eV": 1.15, "growth_for_these_energies": {"favours_the_defect": "most", "chemical_potentials_from_elements_at_0_K_eV": {"Cd": -2.05, "Te": -0.97}, "in_equilibrium_with": ["O₂ gas at 1000 K and 1 bar", "solid CdTe₂O₅ from OQMD"]}}, "bader_charges": {"method": "Bader's partition of r²SCAN's density in our DFT code, on VASP's structures and spins, in units of e. They are usually much smaller than formal charges.", "by_the_cell's_charge": {"0": {"guest": 1.41, "atom_that_it_replaces": 2.48, "nearest_neighbours": [{"element": "O", "count": 4, "mean_charge": -1.19, "in_the_perfect_crystal": -1.24}]}, "−2": {"guest": 1.38, "atom_that_it_replaces": 2.48, "nearest_neighbours": [{"element": "O", "count": 4, "mean_charge": -1.24, "in_the_perfect_crystal": -1.24}]}}}, "second_code": {"method": "Our DFT code repeated the stable states in r²SCAN as single points on VASP's structures and spins, with its own PAW files and its own energies of the elements. It then searched each for a lower electronic state, with the spin free and the atoms held. The structures, the band edges, any change in a larger supercell and any hydrogen-like estimate are taken from the first calculation, so those aren't checked.", "formation_energy_from_the_elements_in_mid_gap": {"VASP_eV": 0.17, "dft_eV": 0.07, "difference_as_percent": -61.1}, "search_by_charge": {"0": "It found no state more than 0.05 eV lower.", "−2": "It found no state more than 0.05 eV lower."}}}, "HSE06": {"method": {"name": "HSE06 supercell at one k-point, with the atoms relaxed from where r²SCAN left them after a search in PBEsol, and corrected for its size, with r²SCAN's changes of energy in a larger supercell of 96 atoms", "program": "Our DFT code, after the semilocal runs in VASP 6.6.1, with our own scripts for the search, the relaxations and the size correction", "known_error": "As it's run here, against 18 measured levels of s and p elements on a site (13 in Si or Ge), this method was 0.08 eV off on average, or 9% of the gap (36% at worst), and mostly too high, where guessing mid-gap is 32% off. That passed our mark. The tests of the method as it's run here weren't blind: the calculation, and our rules for which values count, were refined after results on those cases had been seen, though nothing was fitted to them."}, "values": {"host_band_gap_eV": 4.2, "stable_charges": null, "transition_levels": [{"charges": "0/-2", "above_valence_band_eV": null, "below_conduction_band_eV": null}]}}, "DD-RSH-CAM": {"method": {"name": "DD-RSH-CAM supercell at one k-point, with the atoms relaxed from where r²SCAN left them after a search in PBEsol, and corrected for its size, with r²SCAN's changes of energy in a larger supercell of 96 atoms", "program": "Our DFT code, after the semilocal runs in VASP 6.6.1, with our own scripts for the search, the relaxations and the size correction", "known_error": "As it's run here, against 16 measured levels of s and p elements on a site (13 in Si or Ge), this method was 0.10 eV off on average, or 10% of the gap (42% at worst), and mostly too high, where guessing mid-gap is 31% off. That passed our mark. It gave no value for 2 more. The tests of the method as it's run here weren't blind: the calculation, and our rules for which values count, were refined after results on those cases had been seen, though nothing was fitted to them."}, "values": {"host_band_gap_eV": 4.97, "stable_charges": null, "transition_levels": [{"charges": "0/-2", "above_valence_band_eV": null, "below_conduction_band_eV": null}]}}}, "agreement": "No functional gave this defect settled charges or levels, so there are none to compare.", "formation_energy_from_the_elements_in_mid_gap": {"about": "The guest comes from its element at 0 K, and any atom that it replaces returns to its own, so no compound limits their chemical potentials. The Fermi level is in the middle of HSE06's gap, and each method has its own lowest charge there. The elements have r²SCAN's structures and magnetic orders in each method, but for weak moments and moves worth under 0.05 eV, and any change that r²SCAN found in a larger supercell is added in each. Unless it's noted otherwise, the r²SCAN and rev-vdW-DF2 values are VASP's, shifted by our DFT code's difference from it on single points in r²SCAN. The HSE06 value comes from the same code and supercells as its levels, with no dispersion forces. The rev-vdW-DF2 value comes from single points in VASP on r²SCAN's structures and spins, at each charge within 0.5 eV of the lowest in r²SCAN. HSE06's and rev-vdW-DF2's formation energies haven't been checked against measurements.", "r²SCAN": {"program": "VASP, shifted towards our DFT code", "charge": -2, "energy_eV": 0.07}, "HSE06": {"program": "our DFT code", "charge": -2, "energy_eV": -0.01, "by_charge_with_fermi_level_at_valence_band_top_eV": {"−2": 4.19}}, "rev-vdW-DF2": {"program": "VASP, shifted towards our DFT code", "charge": -2, "energy_eV": 0.23}, "agreement": {"on_the_sign": "too near zero to tell", "spread_eV": 0.24, "spread_as_percent_of_the_mean_size": 232}}, "explaining_quantities": {"about": "These are for the first supercell, and the charges that came out stable, except those whose energy is only an estimate. Each functional relaxes from the last one's structure, and stops once it's predicted to gain under 8 meV more (16 in r²SCAN, after its first step), so distances may be a few hundredths of an Å off its own minimum, or still the last one's. One k-point can split bonds that should be equal, by as much as 6% for a soft centre in a narrow gap, and so a splitting of that size doesn't show a real distortion. A guest's move off its site may be false too. Orbitals are Kohn–Sham ones at the supercell's one k-point, which misses the band edges, and count from that functional's own valence-band top with no correction for the cell's charge, so they aren't transition levels. The nearest atoms needn't all be bonded.", "host_band_edges_on_r²SCAN's_structure_with_the_mean_potentials_aligned": {"r²SCAN": {"valence_band_top_eV": 0.0, "conduction_band_bottom_eV": 3.41}, "HSE06": {"valence_band_top_eV": -0.56, "conduction_band_bottom_eV": 3.61}}, "host_static_permittivity_in_r²SCAN_principal_values": [19.5, 19.5, 24.2], "r²SCAN": {"moments_and_shares": "within VASP's atomic spheres", "nearest_atoms_of_the_replaced_atom_Å": {"O": [1.88, 1.88, 2.12, 2.12]}, "by_charge": {"0": {"is_settled": false, "nearest_atoms_Å": {"O": [2.17, 2.18, 2.26, 2.47]}, "guest_off_its_site_Å": 0.13, "largest_move_of_a_host_atom_Å": 1.05, "the_cell's_moment_μB": 0, "highest_filled_orbital": {"eV": 0.1, "percent_on_the_guest": 1}, "lowest_empty_orbital": {"eV": 2.13, "percent_on_the_guest": 1}}, "-2": {"is_settled": false, "nearest_atoms_Å": {"O": [2.19, 2.19, 2.21, 2.21]}, "guest_off_its_site_Å": 0.02, "largest_move_of_a_host_atom_Å": 0.38, "the_cell's_moment_μB": 0, "highest_filled_orbital": {"eV": 0.17, "percent_on_the_guest": 1}, "lowest_empty_orbital": {"eV": 3.4, "percent_on_the_guest": 0}}}}, "HSE06": {"moments_and_shares": "Hirshfeld's and Voronoi's, in our DFT code", "nearest_atoms_of_the_replaced_atom_Å": {"O": [1.87, 1.87, 2.11, 2.11]}, "by_charge": {"0": {"is_settled": false, "nearest_atoms_Å": {"O": [2.14, 2.15, 2.22, 2.5]}, "guest_off_its_site_Å": 0.11, "largest_move_of_a_host_atom_Å": 1.07, "the_cell's_moment_μB": 0, "highest_filled_orbital": {"eV": 0.04, "percent_on_the_guest": 1}, "lowest_empty_orbital": {"eV": 3.27, "percent_on_the_guest": 1}}, "-2": {"is_settled": false, "nearest_atoms_Å": {"O": [2.17, 2.17, 2.19, 2.19]}, "guest_off_its_site_Å": 0.03, "largest_move_of_a_host_atom_Å": 0.37, "the_cell's_moment_μB": 0, "highest_filled_orbital": {"eV": 0.1, "percent_on_the_guest": 1}, "lowest_empty_orbital": {"eV": 4.21, "percent_on_the_guest": 0}}}}, "DD-RSH-CAM": {"moments_and_shares": "Hirshfeld's and Voronoi's, in our DFT code", "nearest_atoms_of_the_replaced_atom_Å": {"O": [1.85, 1.85, 2.09, 2.09]}, "by_charge": {"0": {"is_settled": false, "nearest_atoms_Å": {"O": [2.14, 2.14, 2.2, 2.46]}, "guest_off_its_site_Å": 0.12, "largest_move_of_a_host_atom_Å": 1.11, "the_cell's_moment_μB": 0, "highest_filled_orbital": {"eV": -0.02, "percent_on_the_guest": 0}, "lowest_empty_orbital": {"eV": 4.25, "percent_on_the_guest": 2}}, "-2": {"is_settled": false, "nearest_atoms_Å": {"O": [2.15, 2.15, 2.19, 2.19]}, "guest_off_its_site_Å": 0.05, "largest_move_of_a_host_atom_Å": 0.36, "the_cell's_moment_μB": 0, "highest_filled_orbital": {"eV": -0.05, "percent_on_the_guest": 0}, "lowest_empty_orbital": {"eV": 4.99, "percent_on_the_guest": 0}}}}}, "structure": {"host": {"relaxed_in": "r²SCAN", "relaxed_by": "our DFT code", "cell": {"a": 4.844, "c": 7.703}, "sites": [["Te", "4a", 0.0299, 0.0299, 0], ["O", "8b", 0.1388, 0.2619, 0.1841]], "starting_structure": "a measured one from the Crystallography Open Database"}, "defect_in_r²SCAN": {"supercell_vectors_Å": [[-9.689, 0.0, 0.0], [0.0, -9.689, 0.0], [-4.844, -4.844, 7.703]], "the_16_nearest_atoms_from_the_guest_by_charge_Å": {"0, not settled": [["O", -1.39, 1.59, -0.49], ["O", 1.67, -1.37, 0.29], ["O", 1.08, 0.58, -1.89], ["O", 0.55, 0.76, 2.28], ["O", -1.5, -0.85, 2.13], ["O", -0.67, -1.37, -2.44], ["O", -1.16, -3.25, -0.6], ["Te", -0.33, -0.35, 3.48], ["O", 1.38, 3.26, 0.62], ["O", -3.3, -1.39, 0.35], ["Te", 2.19, -2.38, 1.75], ["Te", 2.29, 2.01, -2.1], ["Te", -2.39, 2.09, -1.97], ["O", 1.0, -1.79, 3.15], ["Te", -0.19, -0.24, -3.86], ["O", 3.51, 1.51, -0.72]], "-2, not settled": [["O", 0.53, 1.13, 1.79], ["O", 1.13, 0.53, -1.79], ["O", 1.6, -1.45, 0.45], ["O", -1.45, 1.6, -0.45], ["O", -0.78, -1.39, -2.42], ["O", -1.4, -0.78, 2.42], ["O", -1.24, -3.19, -0.49], ["O", -3.19, -1.24, 0.49], ["Te", 2.0, 2.29, 2.0], ["Te", 2.29, 2.0, -2.0], ["Te", 2.14, -2.47, 1.9], ["Te", -2.47, 2.14, -1.9], ["O", 3.45, 1.46, -0.56], ["O", 1.46, 3.45, 0.56], ["Te", -0.23, -0.28, 3.85], ["Te", -0.28, -0.23, -3.86]]}}}, "notes": {"on all the methods": ["Charges from 0 to −2 were calculated, in a supercell of 48 atoms whose images lie 9.7 Å apart. There, at one mean-value k-point, away from Γ, VASP relaxed 31 defect structures with PBEsol, and then, with r²SCAN, the best at each charge that the defect held. A relaxation stops, often at its first step in the second functional, once it is predicted to gain under 4 meV more in the first or 8 meV in the second (16 after its first step), and that gain is counted. One that runs out of steps may have up to 50 meV left. The size correction (after Kumagai and Oba) uses a static permittivity of 19 to 24 by axis. Of the structures in PBEsol, 20 began from random distortions, at charges of 0, −1 and −2. Where PBEsol left other forms near the best there, the lowest few were relaxed in r²SCAN too. That stage found no clearly lower state that is counted. Since the first supercell's size can decide between close structures, three more of them, at charges of 0 and −2, were relaxed in r²SCAN in a larger one too. No clearly lower state came of that.", "No run was made at a positive charge, since the search stops where PBEsol shows no level of the defect's own for more holes, so such a state isn't ruled out.", "This Cd has no valence electron left to give once the defect's charge is −2, so at 0 the further holes are on the host's atoms.", "Only the nearest neighbours are listed, so longer bonds may be left out.", "Every value leaves out spin–orbit coupling, which in r²SCAN narrows the host's gap by 0.09 eV (3%).", "The host was relaxed with its symmetry kept. On a coarser k-mesh that both codes took, VASP's gap with the supercell's PAW files differs from our DFT code's in HSE06 by +0.014 eV (+0.3%), and in DD-RSH-CAM by −0.061 eV (−1.2%). The conduction-band bottom is set by our DFT code's gap, so depths below it from VASP's cells would change by as much against VASP's own.", "DD-RSH-CAM's share of exact exchange comes from the electronic permittivity in r²SCAN, and wasn't made self-consistent. Fitted to the screening in the random-phase approximation on r²SCAN's bands, its inverse range is 1.34 Å⁻¹.", "The search can still miss a lower structure. In 91 settled defects of a random sample, twelve further random starting structures at each charge that they held lowered the least energy at some Fermi level by over 0.1 eV in 11, in r²SCAN's first supercell. The median of those falls was 0.4 eV (17% of the gap), and the largest 1.9 eV. Counting unstable charges too, 27 of 424 states fell by over 0.1 eV. This record's values include no such further random structures.", "To scale any error here, 0.1 eV is 2.4% of this crystal's gap in HSE06. The tests and other runs of ours that the methods' notes cite mostly used earlier builds of the programs."], "on r²SCAN": ["Aligned by the mean electrostatic potential, HSE06's valence-band top lies 0.56 eV below r²SCAN's, and its conduction-band bottom 0.20 eV above r²SCAN's, whose gap is 3.41 eV with the supercell's settings. Unless it is said below, a deep level stays put while those edges move, so its depth changes by that edge's shift.", "With r²SCAN, VASP also relaxed the states that are stable or nearly so in a larger supercell, of 96 atoms whose images lie 12.4 Å apart, and corrected them likewise. That changed their energies by +0.22 eV at 0 and −0.08 eV at −2. The results include those changes, while the structures are the first cell's. Any other charge takes the change of the nearest one that was repeated. Counting from the valence-band top, the first cell alone gave (0/−2) unsettled at 1.41 eV.", "The level (−1/−2) isn't settled: at a charge of −1, the search for a trapped hole found, as its lowest, one that has at most a quarter of its orbital on any one atom, and whose depth this method can't give. Such a carrier can still be a small polaron that one atom shares with its neighbours. By r²SCAN or r²SCAN+rVV10, with the self-interaction taken out, most that we examined had over two thirds of their orbital on seven atoms. Whatever that state's energy, the charges 0 and −2 cross 1.26 eV above the valence-band top and 2.90 eV below the conduction-band bottom.", "At a charge of −2, it has 4 O at 2.20 Å, where Te had 4 O at 1.88 to 2.13 Å. At a charge of 0, it has 4 O at 2.17 to 2.47 Å, where Te had 4 O at 1.88 to 2.13 Å, and one O atom has moved 1.1 Å away from the defect's site.", "These further numbers aren't settled. A state at a charge of −1 isn't counted, since a carrier might trap itself more deeply. If it is counted, then by r²SCAN's own states, at 0, −1 and −2, the metastable (−1/−2) lies 0.97 eV above the valence-band top. At a charge of −1 the search for a trapped hole found one that is bound by 1.10 eV, but only 24% of it lies on its leading atom. The distortion that traps the hole costs 1.31 eV, so that its light would peak at 1.76 eV.", "Whether a charge more positive than −1 is stable isn't known, since that turns on an energy that this method can't give.", "These numbers aren't settled, and are only for information. The charges that came out stable are 0 and −2. With the Fermi level at the valence-band top, the formation energy came out at 2.79 eV at a charge of 0 and 5.09 eV or less at −1. A bound isn't a run's energy, but that of the next charge with a weakly bound carrier added. Counted from the valence-band top, the runs put the level (0/−2) at 1.26 eV.", "O₂ is taken as no richer than at 1000 K and 1 bar, and all else is at 0 K. With the Fermi level less than 1.51 eV below the conduction-band bottom its energy is below zero, so it would form until it had pushed the Fermi level back.", "HSE06 often makes so wide a gap too narrow, by a few tenths of an eV or, in the widest, by over 2 eV, so levels may lie further from one edge or both than is given, and one just inside the true gap may be missed. The edges' error also passes into the formation energies of charged states, and of those with a shallow or localised carrier.", "The chemical potentials rest on energies at 0 K in r²SCAN, by our DFT code, of the elements, the host and any competing phases, each relaxed within its symmetry and searched for lower magnetic states in small cells. Those phases were picked from lists of known and predicted crystals by earlier calculations and learned potentials' estimates, so one may have been missed. Unmeasured cells that seem to be only the host with a little of the guest weren't counted.", "The potentials depend on a compound of which our lists have no measured structure. If it isn't really so stable, the defect would usually cost less.", "Between the charges 0 and −2 this Cd's Bader charge changes by only 0.03 e, so the carriers that make that difference probably lie mostly on the host's atoms."], "on HSE06": ["Our DFT code then relaxed the perfect cell and three of the defect's structures in HSE06, on the same lattice. The perfect cell's atoms moved by up to 0.02 Å, which gained 0.09 eV, and the defect's structures were given the same moves beforehand. The valence-band top and the gap of 4.20 eV are HSE06's by our DFT code for the crystal's own cell, whose atoms were relaxed likewise, but on a k-mesh and with its symmetry kept. That widened the gap by 0.03 eV.", "At each structure's end our DFT code searched for a lower electronic state, with the net spin free. The atoms were held in that search, so it can miss a state that is lower only once they have moved. For the states that count it found none more than 0.03 eV lower.", "With r²SCAN, VASP also relaxed the states that are stable or nearly so in a larger supercell, of 96 atoms whose images lie 12.4 Å apart, and corrected them likewise. That changed their energies by +0.22 eV at 0 and −0.08 eV at −2. HSE06 wasn't run in that cell, and its energies at those charges are given the same changes. Any other charge takes the change of the nearest one that was repeated.", "As the Fermi level rises through the gap, the defect's charge seems to go from 0 to −2. (0/−2) isn't settled: at a charge of −1, the search for a trapped hole found, as its lowest, one that has at most a quarter of its orbital on any one atom, and whose depth this method can't give. Such a carrier can still be a small polaron that one atom shares with its neighbours. By r²SCAN or r²SCAN+rVV10, with the self-interaction taken out, most that we examined had over two thirds of their orbital on seven atoms. Whatever that state's energy, the charges 0 and −2 cross 1.19 eV above the valence-band top and 3.00 eV below the conduction-band bottom. The charge of 0 may not be stable at all, since the state at a charge of −1 may lie lower. No positive state was found to be stable in the gap.", "Counting from the valence-band top, the study from r²SCAN's energies, in HSE06's gap of 4.17 eV on r²SCAN's structure, has (0/−2) unsettled at 1.26 eV. Not all of that study's levels are settled.", "At a charge of −2, it has 4 O at 2.18 Å, where Te had 4 O at 1.87 to 2.12 Å. At a charge of 0, it has 4 O at 2.14 to 2.50 Å, where Te had 4 O at 1.87 to 2.12 Å, and one O atom has moved 1.1 Å away from the defect's site.", "The defect's own relaxation in HSE06 gained 0.07 eV at 0 and 0.02 eV at −2.", "These further numbers aren't settled. A state at a charge of −1 isn't counted, since a carrier is held only weakly or loosely, and a distortion that wasn't calculated might trap it. If it is counted, then by HSE06's own states, at 0, −1 and −2, the metastable (−1/−2) lies 0.73 eV above the valence-band top, and the uncounted state at a charge of −1 misses being stable by 0.46 eV.", "HSE06 often makes so wide a gap too narrow, by a few tenths of an eV or, in the widest, by over 2 eV, so levels may lie further from one edge or both than is given, and one just inside the true gap may be missed."], "on DD-RSH-CAM": ["Our DFT code then relaxed the perfect cell and three of the defect's structures in DD-RSH-CAM, on the same lattice. The perfect cell's atoms moved by up to 0.05 Å, which gained 0.74 eV, and the defect's structures were given the same moves beforehand. The valence-band top and the gap of 4.97 eV are DD-RSH-CAM's by our DFT code for the crystal's own cell, whose atoms were relaxed likewise, but on a k-mesh and with its symmetry kept. That widened the gap by 0.08 eV. DD-RSH-CAM's share of exact exchange falls from 100% at short range to 20% at long range, which is the inverse of the crystal's electronic permittivity, and is half way between at 0.4 Å.", "At each structure's end our DFT code searched for a lower electronic state, with the net spin free. The atoms were held in that search, so it can miss a state that is lower only once they have moved. For the states that count it found none more than 0.03 eV lower.", "With r²SCAN, VASP also relaxed the states that are stable or nearly so in a larger supercell, of 96 atoms whose images lie 12.4 Å apart, and corrected them likewise. That changed their energies by +0.22 eV at 0 and −0.08 eV at −2. DD-RSH-CAM wasn't run in that cell, and its energies at those charges are given the same changes. Any other charge takes the change of the nearest one that was repeated.", "As the Fermi level rises through the gap, the defect's charge seems to go from 0 to −2. (0/−2) isn't settled: at a charge of −1, the search for a trapped hole found, as its lowest, one that has at most a quarter of its orbital on any one atom, and whose depth this method can't give. Such a carrier can still be a small polaron that one atom shares with its neighbours. By r²SCAN or r²SCAN+rVV10, with the self-interaction taken out, most that we examined had over two thirds of their orbital on seven atoms. Whatever that state's energy, the charges 0 and −2 cross 1.65 eV above the valence-band top and 3.32 eV below the conduction-band bottom. The charge of 0 may not be stable at all, since the state at a charge of −1 may lie lower. No positive state was found to be stable in the gap.", "Counting from the valence-band top, the study from r²SCAN's energies, in HSE06's gap of 4.2 eV, has (0/−2) unsettled at 1.26 eV. Not all of that study's levels are settled.", "At a charge of −2, it has 4 O at 2.15 to 2.19 Å, where Te had 4 O at 1.85 to 2.10 Å. At a charge of 0, it has 4 O at 2.14 to 2.46 Å, where Te had 4 O at 1.85 to 2.10 Å, and one O atom has moved 1.1 Å away from the defect's site.", "The defect's own relaxation in DD-RSH-CAM gained 0.26 eV at 0 and 0.04 eV at −2.", "These further numbers aren't settled. A state at a charge of −1 isn't counted, since a carrier is held only weakly or loosely, and a distortion that wasn't calculated might trap it. If it is counted, then by DD-RSH-CAM's own states, at 0, −1 and −2, the metastable (−1/−2) lies 1.10 eV above the valence-band top, and the uncounted state at a charge of −1 misses being stable by 0.55 eV.", "In our tests on oxides of Zn, Cd or main-group metals, DD-RSH-CAM's gap was usually wider than the measured one, in nine of them by 0.7 eV on average. So this gap may be too wide, and levels may lie nearer one edge or both than is given."]}, "run_times": ["HSE06 single point, with a search for lower states, in our DFT code (48 atoms): 151 s on 8 vCPUs (AMD EPYC).", "HSE06 relaxation, with a search for lower states, in our DFT code, 4 runs (48 atoms): 140 to 945 s each on 8 vCPUs (AMD EPYC, Intel Xeon).", "HSE06 band edges of the host in our DFT code (12 atoms): 13 s on 16 vCPUs (AMD EPYC).", "HSE06 relaxation of the host's own cell in our DFT code (12 atoms): 64 s on 8 vCPUs (Intel Xeon).", "HSE06 band edges of the host in our DFT code (12 atoms): 73 s on 8 vCPUs (Intel Xeon).", "DD-RSH-CAM single point, with a search for lower states, in our DFT code (48 atoms): 201 s on 8 vCPUs (AMD EPYC).", "DD-RSH-CAM relaxation, with a search for lower states, in our DFT code, 5 runs (48 atoms): 189 to 1,274 s each on 8 vCPUs (AMD EPYC, Intel Xeon).", "DD-RSH-CAM band edges of the host in our DFT code (12 atoms): 32 s on 16 vCPUs (AMD EPYC).", "DD-RSH-CAM relaxation of the host's own cell in our DFT code (12 atoms): 380 s on 8 vCPUs (Intel Xeon).", "DD-RSH-CAM band edges of the host in our DFT code (12 atoms): 66 s on 8 vCPUs (AMD EPYC).", "HSE06 single point of a reference in our DFT code, 2 runs (2 to 3 atoms): 36 to 43 s each on 8 vCPUs (AMD EPYC).", "r²SCAN single point, with a search for lower states, in our DFT code, 3 runs (48 atoms): 40 to 100 s each on 8 vCPUs (Intel Xeon).", "r²SCAN single point of a reference in our DFT code, 2 runs (2 to 3 atoms): 3 to 10 s each on 8 vCPUs (AMD EPYC)."]}